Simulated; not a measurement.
{"formula": "Sr2Pt4ZnSn3", "space_group": "P-4m2", "property": "orbital make-up of the electronic states", "method": {"name": "r²SCAN, with Löwdin's projections of the states", "program": "our DFT code", "known_error": "In our tests on 61 crystals, our DFT code and VASP agreed within 0.05 eV on a centre and 1 point on a share nine times in ten, but another choice of orbitals often changes a share by 10 to 60% of itself, and typically moves a centre by 0.1 eV, or by 0.3 for an early metal's d and 0.7 for a metal's p."}, "notes": ["Our DFT code projects the states on free atoms' orbitals, made orthogonal by Löwdin's method, and our own script averages over energy, so counts and shares are approximate.", "A shell's centre is the mean energy of the middle 80% of its filled states, over all its element's atoms, and its marks are the means around their 10% and 90% points. Its count includes its share of the bonds, so a formally empty shell has one too.", "In our tests against measurement (in arXiv:1505.05245 and arXiv:2007.11150), r²SCAN put the d states of Zn and Cd 1.6 to 3.2 eV too high.", "Energies are from the Fermi level, and states are counted down to −12 eV, or −17 for Zn 3d, Sn 5s and Sn 5p. A shell may have gaps between its marks, so its centre is a mean and needn't be a level. Weight in a distant band can pull a mark far out, and the centre too.", "Densities of states are of both spins, and are converged to about 5%, except beside narrow peaks and in dips. Those at the Fermi level are averaged over about 0.1 eV, so beside a steep edge they take in its tail.", "The rest of the states lies in shells that aren't named, such as most elements' outer s, or in no orbital, as between the atoms. Most metals' empty p shells aren't projected on, so their neighbours' counts and shares take in part of that weight.", "The empty d shell of Sr is projected on for the shares, and not for the counts.", "The d shell of Sr is wide enough to take in part of the neighbours' states, so its weight at the Fermi level can be too high.", "These states are calculated without spin–orbit coupling, which would split Pt 5d and Sn 5p."], "values": {"filled_shells": {"Pt 5d": {"electrons_per_atom": 9.2, "centre_eV": -3.32, "lower_mark_eV": -4.8, "upper_mark_eV": -1.9}, "Zn 3d": {"electrons_per_atom": 10.0, "centre_eV": -7.28, "lower_mark_eV": -7.4, "upper_mark_eV": -6.9}, "Sn 5s": {"electrons_per_atom": 1.5, "centre_eV": -7.85, "lower_mark_eV": -9.4, "upper_mark_eV": -2.0}, "Sn 5p": {"electrons_per_atom": 3.0, "centre_eV": -3.31, "lower_mark_eV": -5.7, "upper_mark_eV": -0.4}}, "states_at_the_fermi_level_per_eV_per_atom": 0.48, "mean_states_per_eV_per_atom_in_ranges_from_the_fermi_level": {"−1.5 to 0 eV": 0.44, "−0.3 to 0 eV": 0.47, "0 to 0.3 eV": 0.46, "0 to 1.5 eV": 0.4}, "shares_at_the_fermi_level_percent": {"Sn 5p": 38, "Pt 5d": 25, "Sr 4d": 19, "Sn 5s": 3, "the rest": 14}, "states_at_the_fermi_level_per_eV_per_atom_of_its_element": {"Sr 4d": 0.46, "Pt 5d": 0.3, "Zn 3d": 0.008, "Sn 5s": 0.056, "Sn 5p": 0.6}}, "structure": {"cell": {"a": 4.643, "c": 10.419}, "sites": [["Sr", "2g", 0, 0.5, 0.2498], ["Pt", "1a", 0, 0, 0], ["Pt", "1b", 0.5, 0.5, 0], ["Pt", "2g", 0, 0.5, 0.6207], ["Zn", "1c", 0.5, 0.5, 0.5], ["Sn", "1d", 0, 0, 0.5], ["Sn", "2g", 0, 0.5, 0.8733]], "relaxed_in": "r²SCAN", "starting_structure": "a calculated one from the Alexandria database"}, "ground_state": {"method": "r²SCAN", "program": "our DFT code", "energy_above_hull_meV_per_atom": 20, "magnetic_order": "none"}, "notes_on_the_results": {"notes": ["Within 1.5 eV of the Fermi level the density of states, per eV and atom and averaged over about 0.1 eV, is highest (0.52) at −0.80 eV. Within 1.5 eV of the Fermi level it is lowest (0.27) at −1.25 eV."]}, "run_times": {"this_property": ["Our DFT code, r²SCAN single point with density of states, 2 runs (10 atoms, 256 k-points, 1,372-point k-mesh for the density of states): 35 to 39 s each on 16 vCPUs (AMD EPYC).", "Of these, the runs added for the analysis of the shells (methods run: r²SCAN) used 10 vCPU-minutes.", "Of these, the runs added for the analysis of the Fermi level (methods run: r²SCAN) used 9.3 vCPU-minutes.", "A calculation may also rest on runs that weren't added for it."]}}